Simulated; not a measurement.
{"material": "amorphous Hf₆₁Sc₃₉ oxide", "family": "amorphous high-κ oxides", "design": {"base": "Hf", "second": "Sc", "second_percent": 39, "third": null, "third_percent": 0, "fourth": null, "fourth_percent": 0, "nitrogen": 0}, "nominal_atomic_percent": {"Hf": 21.75, "O": 64.35, "Sc": 13.9}, "method": "One cell of this glass, which learned potentials quenched from the melt and DFT then relaxed. One cell's values scatter about the glass's. Springs kept the hot anions from pairing. So fast a quench leaves more disorder than a real glass has, and the composition may really crystallise or unmix. VASP then calculated the cells in r²SCAN+rVV10 at one k-point, without spin. A cell counts as relaxed if no force is over 0.15 eV/Å. A learned potential proposes how the ions follow a strain or a field, and directions in which it slides are pinned. That can leave one cell's modulus a fifth too high. The moduli are Voigt's averages, an upper bound. Neighbours are counted within 1.32 times the cation's usual distance to its three nearest anions, and their means are over the cations. The mean bond length averages each kind of bond's median. The formation energy is from the elements' crystals and molecules, whose runs had their own cutoff and k-meshes, with no correction. The electrons' responses are plain r²SCAN's. The spectrum is of independent electrons on a finer mesh, with the empty bands raised by HSE06's shift. Tauc's line is fitted where α is 30,000 to 200,000 per cm, and no gap is given where it ends well below the cells' lowest transitions. The index is at 633 nm, from ε∞ in a finite field, with that spectrum's dispersion.", "check_against_measurements": {"summary": "Against measurements on dense films and bulk glasses of oxides and oxynitrides, this method's mean error, and its root-mean-square error in a change, were: density 1% low and 5% (45 cases); Young's modulus 18% low and 21% (29 cases); index 1% high and 3% (34 cases); dielectric constant κ 3% low and 37% (76 cases); Tauc gap 13% low and 23% (31 cases, and 1 with no value). Over amorphous materials of all sorts, they were 1% high and 2% for 50 bond lengths, and 1% high and 13% for 53 coordination numbers. No formation energy or thermal conductivity was compared.", "properties": {"density": {"bar": "met", "least_change_taken_as_resolved": "12%"}, "Young's modulus": {"bar": "missed, with an error in a change of 21% (23% among films), against a bar of 11% and 64% for predicting no change", "least_change_taken_as_resolved": "26%"}, "refractive index": {"bar": "missed, with an error in a change of 4.1% among films, against a bar of 3.5% and 19% for predicting no change", "least_change_taken_as_resolved": "7%"}, "dielectric constant κ": {"bar": "missed, with an error in a change of 37% (45% among films), against a bar of 15% and 90% for predicting no change", "least_change_taken_as_resolved": "57%"}, "Tauc gap": {"bar": "missed, with an error in a change of 23%, against a bar of 9% and 39% for predicting no change", "least_change_taken_as_resolved": "26%"}, "mean bond length": {"bar": "missed, with an error in a change of 2.7% among films, against a bar of 2% and 22% for predicting no change", "least_change_taken_as_resolved": "4%"}, "mean coordination number": {"bar": "missed, with an error in a change of 13% (15% among films), against a bar of 10% and 69% for predicting no change", "least_change_taken_as_resolved": "17%"}}}, "atoms_in_the_cell": {"Hf": 22, "O": 65, "Sc": 14}, "density_g_per_cm3": 7.686, "youngs_modulus_gpa": 153.778, "mean_coordination": 6.278, "mean_bond_length_angstrom": 2.101, "formation_energy_ev_per_atom": -3.77, "static_dielectric_constant": 20.563, "refractive_index": 2.112, "tauc_gap_ev": 5.401, "bulk_modulus_gpa": 136.946, "shear_modulus_gpa": 58.566, "electronic_dielectric_constant": 4.327, "hse06_gap_between_levels_at_gamma_ev": 5.269, "failures": [], "structure_from_the_learned_potential": {"cubic_cell_side_angstrom": 10.67, "positions_angstrom": {"Hf": [[2.915, 2.804, 8.002], [1.555, 7.12, 2.068], [2.609, 5.414, 5.121], [5.51, 3.332, 4.796], [8.747, 2.139, 5.491], [8.759, 0.199, 8.507], [6.124, 2.491, 8.35], [1.903, 2.353, 4.317], [10.019, 6.221, 10.282], [1.392, 3.788, 0.58], [5.393, 7.787, 4.691], [10.238, 4.642, 3.204], [7.712, 5.201, 6.594], [0.746, 0.711, 6.687], [4.113, 10.579, 5.875], [0.38, 8.131, 5.01], [4.138, 1.962, 1.048], [1.814, 8.092, 7.912], [3.683, 7.74, 10.328], [6.013, 0.153, 3.372], [9.516, 9.412, 0.796], [4.513, 5.421, 1.719]], "O": [[10.628, 2.299, 0.375], [5.833, 9.408, 5.958], [8.604, 4.569, 0.147], [7.016, 6.694, 5.18], [4.566, 3.833, 8.802], [6.874, 8.941, 3.629], [1.515, 8.697, 3.511], [3.008, 0.41, 0.39], [2.078, 0.748, 8.293], [7.335, 1.56, 7.032], [7.566, 3.75, 5.085], [0.309, 6.871, 8.594], [5.632, 4.087, 6.595], [6.375, 6.37, 8.003], [10.22, 10.02, 9.662], [8.379, 5.429, 2.87], [10.575, 6.697, 3.577], [3.314, 3.718, 1.415], [3.4, 9.351, 7.22], [5.913, 4.297, 0.662], [0.263, 4.497, 9.438], [9.442, 3.688, 6.974], [3.315, 6.862, 8.566], [0.952, 3.096, 2.569], [1.454, 6.805, 6.133], [5.633, 4.408, 3.158], [1.613, 2.519, 6.449], [8.245, 6.976, 9.778], [4.278, 9.656, 3.951], [0.729, 9.302, 6.657], [7.974, 9.234, 7.597], [2.368, 2.658, 9.916], [4.231, 6.476, 5.714], [9.404, 6.198, 6.31], [5.253, 1.377, 9.974], [5.095, 9.017, 9.509], [5.148, 1.388, 4.769], [3.02, 8.428, 1.467], [7.693, 0.775, 4.406], [3.125, 1.401, 2.787], [8.571, 0.381, 1.633], [8.339, 8.02, 1.734], [7.734, 9.684, 10.198], [6.034, 1.847, 2.035], [3.47, 3.608, 4.723], [0.324, 5.352, 1.41], [10.355, 1.555, 8.453], [9.404, 0.361, 6.485], [7.828, 1.714, 9.596], [2.298, 9.068, 9.59], [2.771, 6.069, 0.572], [9.251, 8.773, 4.705], [2.807, 5.933, 3.19], [0.147, 7.776, 0.69], [5.324, 7.037, 2.797], [0.532, 10.514, 1.561], [5.642, 10.078, 1.501], [2.268, 0.464, 5.17], [10.616, 1.591, 4.608], [2.588, 4.68, 7.16], [4.426, 1.414, 7.45], [8.979, 2.987, 2.995], [7.472, 4.073, 8.479], [5.476, 6.799, 0.259], [0.789, 4.406, 4.843]], "Sc": [[2.559, 10.131, 2.413], [6.883, 8.224, 8.836], [4.496, 5.531, 7.629], [7.359, 3.912, 2.067], [8.374, 7.27, 3.647], [10.134, 1.504, 2.276], [7.85, 9.792, 5.66], [1.046, 0.735, 10.116], [6.922, 5.376, 9.943], [6.913, 0.643, 0.432], [9.337, 3.203, 9.236], [0.247, 5.184, 7.134], [3.819, 10.532, 9.074], [6.372, 8.242, 1.551]]}}, "structure_relaxed_by_dft": {"cubic_cell_side_angstrom": 10.653, "positions_angstrom": {"Hf": [[2.907, 2.799, 8.017], [1.533, 7.107, 2.079], [2.613, 5.409, 5.116], [5.499, 3.328, 4.799], [8.738, 2.151, 5.455], [8.747, 0.206, 8.488], [6.123, 2.503, 8.322], [1.916, 2.35, 4.306], [10.007, 6.207, 10.267], [1.415, 3.81, 0.599], [5.371, 7.785, 4.686], [10.22, 4.629, 3.211], [7.696, 5.197, 6.571], [0.744, 0.715, 6.675], [4.106, 10.579, 5.865], [0.358, 8.101, 5.01], [4.109, 1.967, 1.009], [1.796, 8.085, 7.896], [3.654, 7.708, 10.312], [6.005, 0.165, 3.354], [9.491, 9.388, 0.778], [4.502, 5.406, 1.729]], "O": [[10.62, 2.296, 0.379], [5.82, 9.413, 5.941], [8.602, 4.558, 0.151], [6.996, 6.691, 5.182], [4.558, 3.834, 8.796], [6.851, 8.926, 3.614], [1.503, 8.68, 3.518], [3.011, 0.379, 0.392], [2.074, 0.762, 8.293], [7.316, 1.566, 7.001], [7.544, 3.762, 5.059], [0.301, 6.851, 8.578], [5.635, 4.086, 6.602], [6.371, 6.357, 7.991], [10.207, 10.008, 9.64], [8.363, 5.411, 2.874], [10.559, 6.676, 3.57], [3.309, 3.721, 1.464], [3.385, 9.348, 7.213], [5.903, 4.274, 0.66], [0.298, 4.472, 9.423], [9.427, 3.673, 6.939], [3.289, 6.849, 8.547], [0.953, 3.101, 2.572], [1.464, 6.798, 6.13], [5.625, 4.404, 3.159], [1.64, 2.509, 6.437], [8.238, 6.976, 9.768], [4.268, 9.635, 3.947], [0.721, 9.297, 6.632], [7.969, 9.225, 7.573], [2.433, 2.631, 9.974], [4.233, 6.464, 5.709], [9.406, 6.193, 6.268], [5.242, 1.368, 9.935], [5.084, 8.984, 9.505], [5.147, 1.389, 4.758], [3.016, 8.394, 1.476], [7.684, 0.782, 4.376], [3.131, 1.4, 2.769], [8.551, 0.385, 1.606], [8.308, 8.009, 1.723], [7.717, 9.676, 10.159], [6.028, 1.848, 2.015], [3.473, 3.606, 4.726], [0.299, 5.343, 1.412], [10.342, 1.554, 8.439], [9.384, 0.38, 6.465], [7.816, 1.72, 9.573], [2.283, 9.053, 9.579], [2.723, 6.033, 0.563], [9.223, 8.764, 4.679], [2.797, 5.915, 3.182], [0.146, 7.765, 0.684], [5.307, 7.026, 2.801], [0.529, 10.483, 1.555], [5.62, 10.064, 1.49], [2.271, 0.465, 5.146], [10.615, 1.599, 4.613], [2.591, 4.667, 7.148], [4.414, 1.435, 7.423], [8.968, 2.965, 3.019], [7.481, 4.076, 8.465], [5.445, 6.765, 0.261], [0.791, 4.406, 4.854]], "Sc": [[2.576, 10.096, 2.43], [6.875, 8.212, 8.805], [4.485, 5.533, 7.622], [7.343, 3.886, 2.075], [8.34, 7.257, 3.635], [10.12, 1.485, 2.266], [7.835, 9.786, 5.641], [1.055, 0.714, 10.124], [6.915, 5.368, 9.936], [6.89, 0.645, 0.418], [9.339, 3.191, 9.244], [0.259, 5.151, 7.103], [3.818, 10.499, 9.067], [6.334, 8.226, 1.536]]}}, "run_times": ["melt and quench on the learned potential PET-MAD-S 1.6 (with VASP's single points, to correct its pressure), 6 runs (101 atoms): 5,157 to 11,955 s each on 4 vCPUs (AMD EPYC, Intel Xeon).", "r²SCAN+rVV10 relaxation in VASP, 6 runs (101 atoms): 387 to 2,012 s each on 16 vCPUs (AMD EPYC, Intel Xeon).", "r²SCAN response to a field in VASP, 4 runs (101 atoms): 1,565 to 1,963 s each on 16 vCPUs (AMD EPYC, Intel Xeon).", "r²SCAN+rVV10 force constants in VASP, 4 runs (101 atoms): 665 to 1,001 s each on 16 vCPUs (AMD EPYC, Intel Xeon).", "r²SCAN+rVV10 elastic constants in VASP, 5 runs (101 atoms): 1,140 to 2,588 s each on 16 vCPUs (AMD EPYC, Intel Xeon).", "HSE06 levels in VASP, 4 runs (101 atoms): 176 to 278 s each on 16 vCPUs (AMD EPYC).", "r²SCAN optical spectrum in VASP, 4 runs (101 atoms): 518 to 976 s each on 16 vCPUs (AMD EPYC).", "r²SCAN+rVV10 elastic constants in VASP, with no result: 953 s on 16 vCPUs (AMD EPYC)."]}